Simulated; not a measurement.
{"material": "amorphous Ge₀.₉Si₀.₁O₂ on 4H-SiC", "family": "amorphous insulators on GaN and silicon carbide", "design": {"channel": "4H-SiC", "host": "Ge", "guest": "Si", "share": 0.1, "nitrogen": 0}, "what": "one periodic stack of amorphous Ge₀.₉Si₀.₁O₂ and 4H-SiC(0001), with two interfaces", "formula": "C120Ge32H24O84Si124", "method": "Quenched from the melt with the learned potential PET-MAD, and partly relaxed in r²SCAN with the channel's inner planes held. The barriers use this stack's line-up, HSE06 edges for the channel, and dielectric-dependent PBE0 edges for the vibrating glass. The channel is two mirrored halves, whose backs are capped with hydrogen and face each other across a gap.", "check_against_measurements": {"summary": "Barriers for holes were compared with 18 photoemission values from three groups, mostly of simple oxides on GaN. A change of insulator within one group's values was 0.63 eV off, against 1.03 eV for predicting no change, but among the metal oxides alone it was hardly better than predicting no change. Barriers for electrons failed the same check (1.6 eV off, no better than no change), and oxynitrides, the interface's own dipole and the other properties are unchecked.", "properties": {"barrier for holes": {"bar": "missed, with an error in a change of 0.63 eV, where 0.5 was allowed and predicting no change gives 1.03", "least_change_taken_as_resolved": "0.65 eV"}}, "failed": {"barrier for electrons": "an error in a change of 1.63 eV, against a bar of 0.50 and 1.60 for predicting no change"}}, "known_limit": "Against 12 measured cases on GaN and SiC, ten of this method's conduction edges were within about 0.8 eV, as often high as low. MgO's was about 3 eV too low, and that of an oxide of Al and Ti 1.5 eV too high. So a change in the barrier for electrons between insulators was no better than predicting none.", "caveats": ["By our own rule, a cell is partly crystallised if its cations' strongest Bragg peak is over half a perfect crystal's. Glassy ones have 0.15 to 0.4 of it, and some lie between.", "The hybrid's gaps of these glasses can miss those of real films by about 2 eV either way. Silica's is 9.9 eV against a measured 8.9 (Afanas'ev and Stesmans, 2000), and MgO's barriers on GaN are 2.3 eV for holes and 0.1 for electrons, against a measured 1.2 and 2.8 (Supardan and colleagues, 2019)."], "quench_ps": 13.8, "partly_crystallised": false, "strongest_bragg_peak_of_the_cations": 0.229, "barriers_ev": {"electrons": 0.517, "holes": 3.608}, "r2scan_gap_at_one_k_point_ev": 2.265, "largest_force_left_ev_angstrom": 0.03, "structure_from_learned_potential": {"lattice_angstrom": [[9.228, 5.328, 0.0], [-9.228, 5.328, 0.0], [0.0, 0.0, 47.838]], "sites_fractional": [["Si", 0.0035, 0.5026, 0.5711], ["Si", 0.1633, 0.831, 0.5737], ["Si", 0.0051, 0.9994, 0.5746], ["Si", 0.1701, 0.3322, 0.5717], ["Si", 0.3413, 0.6646, 0.5739], ["Si", 0.3316, 0.1665, 0.57], ["Si", 0.4972, 0.4952, 0.5693], ["Si", 0.6655, 0.8346, 0.5747], ["Si", 0.4971, 0.0074, 0.5745], ["Si", 0.6701, 0.3364, 0.5712], ["Si", 0.8273, 0.6604, 0.5736], ["Si", 0.8349, 0.1725, 0.5743], ["C", 0.1732, 0.669, 0.5608], ["C", 0.3295, 0.9982, 0.5597], ["C", 0.1648, 0.1645, 0.5585], ["C", 0.3334, 0.4987, 0.5581], ["C", 0.5014, 0.8388, 0.5613], ["C", 0.5014, 0.3312, 0.5579], ["C", 0.6645, 0.6671, 0.5599], ["C", 0.8358, 0.0022, 0.5628], ["C", 0.6674, 0.1675, 0.5602], ["C", 0.8355, 0.5016, 0.5585], ["C", 0.9959, 0.8293, 0.5607], ["C", 0.0021, 0.3334, 0.5598], ["Si", 0.1684, 0.6676, 0.5207], ["Si", 0.3325, 0.999, 0.5202], ["Si", 0.1656, 0.1658, 0.5197], ["Si", 0.333, 0.5001, 0.5195], ["Si", 0.5002, 0.8347, 0.5211], ["Si", 0.5003, 0.3327, 0.5191], ["Si", 0.6666, 0.6675, 0.5203], ["Si", 0.8338, 0.0005, 0.5214], ["Si", 0.6668, 0.1664, 0.5205], ["Si", 0.8337, 0.5006, 0.5197], ["Si", 0.999, 0.8325, 0.5208], ["Si", 0.0, 0.3328, 0.5203], ["C", 0.1667, 0.5, 0.5072], ["C", 0.3333, 0.8333, 0.5072], ["C", 0.1667, 1.0, 0.5072], ["C", 0.3333, 0.3333, 0.5072], ["C", 0.5, 0.6667, 0.5072], ["C", 0.5, 0.1667, 0.5072], ["C", 0.6667, 0.5, 0.5072], ["C", 0.8333, 0.8333, 0.5072], ["C", 0.6667, 1.0, 0.5072], ["C", 0.8333, 0.3333, 0.5072], ["C", 0.0, 0.6667, 0.5072], ["C", 0.0, 0.1667, 0.5072], ["Si", 0.1667, 0.5, 0.4676], ["Si", 0.3333, 0.8333, 0.4676], ["Si", 0.1667, 1.0, 0.4676], ["Si", 0.3333, 0.3333, 0.4676], ["Si", 0.5, 0.6667, 0.4676], ["Si", 0.5, 0.1667, 0.4676], ["Si", 0.6667, 0.5, 0.4676], ["Si", 0.8333, 0.8333, 0.4676], ["Si", 0.6667, 1.0, 0.4676], ["Si", 0.8333, 0.3333, 0.4676], ["Si", 0.0, 0.6667, 0.4676], ["Si", 0.0, 0.1667, 0.4676], ["C", 0.1667, 0.6667, 0.4544], ["C", 0.3333, 0.0, 0.4544], ["C", 0.1667, 0.1667, 0.4544], ["C", 0.3333, 0.5, 0.4544], ["C", 0.5, 0.8333, 0.4544], ["C", 0.5, 0.3333, 0.4544], ["C", 0.6667, 0.6667, 0.4544], ["C", 0.8333, 0.0, 0.4544], ["C", 0.6667, 0.1667, 0.4544], ["C", 0.8333, 0.5, 0.4544], ["C", 0.0, 0.8333, 0.4544], ["C", 0.0, 0.3333, 0.4544], ["Si", 0.1667, 0.6667, 0.4149], ["Si", 0.3333, 0.0, 0.4149], ["Si", 0.1667, 0.1667, 0.4149], ["Si", 0.3333, 0.5, 0.4149], ["Si", 0.5, 0.8333, 0.4149], ["Si", 0.5, 0.3333, 0.4149], ["Si", 0.6667, 0.6667, 0.4149], ["Si", 0.8333, 0.0, 0.4149], ["Si", 0.6667, 0.1667, 0.4149], ["Si", 0.8333, 0.5, 0.4149], ["Si", 0.0, 0.8333, 0.4149], ["Si", 0.0, 0.3333, 0.4149], ["C", 1.0, 0.5, 0.4019], ["C", 0.1667, 0.8333, 0.4019], ["C", 0.0, 0.0, 0.4019], ["C", 0.1667, 0.3333, 0.4019], ["C", 0.3333, 0.6667, 0.4019], ["C", 0.3333, 0.1667, 0.4019], ["C", 0.5, 0.5, 0.4019], ["C", 0.6667, 0.8333, 0.4019], ["C", 0.5, 1.0, 0.4019], ["C", 0.6667, 0.3333, 0.4019], ["C", 0.8333, 0.6667, 0.4019], ["C", 0.8333, 0.1667, 0.4019], ["Si", 1.0, 0.5, 0.3623], ["Si", 0.1667, 0.8333, 0.3623], ["Si", 0.0, 0.0, 0.3623], ["Si", 0.1667, 0.3333, 0.3623], ["Si", 0.3333, 0.6667, 0.3623], ["Si", 0.3333, 0.1667, 0.3623], ["Si", 0.5, 0.5, 0.3623], ["Si", 0.6667, 0.8333, 0.3623], ["Si", 0.5, 1.0, 0.3623], ["Si", 0.6667, 0.3333, 0.3623], ["Si", 0.8333, 0.6667, 0.3623], ["Si", 0.8333, 0.1667, 0.3623], ["C", 0.1667, 0.6667, 0.3491], ["C", 0.3333, 0.0, 0.3491], ["C", 0.1667, 0.1667, 0.3491], ["C", 0.3333, 0.5, 0.3491], ["C", 0.5, 0.8333, 0.3491], ["C", 0.5, 0.3333, 0.3491], ["C", 0.6667, 0.6667, 0.3491], ["C", 0.8333, 0.0, 0.3491], ["C", 0.6667, 0.1667, 0.3491], ["C", 0.8333, 0.5, 0.3491], ["C", 0.0, 0.8333, 0.3491], ["C", 0.0, 0.3333, 0.3491], ["H", 0.1667, 0.6667, 0.3268], ["H", 0.3333, 0.0, 0.3268], ["H", 0.1667, 0.1667, 0.3268], ["H", 0.3333, 0.5, 0.3268], ["H", 0.5, 0.8333, 0.3268], ["H", 0.5, 0.3333, 0.3268], ["H", 0.6667, 0.6667, 0.3268], ["H", 0.8333, 0.0, 0.3268], ["H", 0.6667, 0.1667, 0.3268], ["H", 0.8333, 0.5, 0.3268], ["H", 0.0, 0.8333, 0.3268], ["H", 0.0, 0.3333, 0.3268], ["Si", 0.9964, 0.5006, 0.9989], ["Si", 0.175, 0.8413, 0.9982], ["Si", 0.0018, 0.0049, 0.9987], ["Si", 0.1651, 0.3398, 0.9987], ["Si", 0.3358, 0.6678, 0.9988], ["Si", 0.3365, 0.1698, 1.0], ["Si", 0.5049, 0.5057, 0.0004], ["Si", 0.6691, 0.8366, 0.0016], ["Si", 0.5029, 0.0052, 0.0025], ["Si", 0.6674, 0.3381, 0.0012], ["Si", 0.834, 0.672, 0.0008], ["Si", 0.8259, 0.1667, 0.9995], ["C", 0.1673, 0.6683, 0.011], ["C", 0.3346, 0.0034, 0.0141], ["C", 0.168, 0.1723, 0.0117], ["C", 0.3348, 0.5022, 0.0126], ["C", 0.4999, 0.8342, 0.0132], ["C", 0.5007, 0.3376, 0.0132], ["C", 0.6686, 0.6701, 0.0146], ["C", 0.8354, 0.004, 0.013], ["C", 0.6666, 0.1718, 0.0148], ["C", 0.8349, 0.5051, 0.0133], ["C", 0.0045, 0.8382, 0.0118], ["C", 0.9971, 0.3346, 0.0123], ["Si", 0.1667, 0.667, 0.0517], ["Si", 0.333, 0.0004, 0.0529], ["Si", 0.1666, 0.1678, 0.0519], ["Si", 0.3334, 0.5002, 0.0523], ["Si", 0.4995, 0.8327, 0.0527], ["Si", 0.4998, 0.3339, 0.0526], ["Si", 0.667, 0.667, 0.0533], ["Si", 0.8342, 0.001, 0.0524], ["Si", 0.6669, 0.1677, 0.0533], ["Si", 0.8339, 0.5009, 0.0527], ["Si", 0.0012, 0.8345, 0.052], ["Si", 0.9993, 0.3334, 0.052], ["C", 0.1667, 0.5, 0.0657], ["C", 0.3333, 0.8333, 0.0657], ["C", 0.1667, 1.0, 0.0657], ["C", 0.3333, 0.3333, 0.0657], ["C", 0.5, 0.6667, 0.0657], ["C", 0.5, 0.1667, 0.0657], ["C", 0.6667, 0.5, 0.0657], ["C", 0.8333, 0.8333, 0.0657], ["C", 0.6667, 1.0, 0.0657], ["C", 0.8333, 0.3333, 0.0657], ["C", 0.0, 0.6667, 0.0657], ["C", 0.0, 0.1667, 0.0657], ["Si", 0.1667, 0.5, 0.1053], ["Si", 0.3333, 0.8333, 0.1053], ["Si", 0.1667, 1.0, 0.1053], ["Si", 0.3333, 0.3333, 0.1053], ["Si", 0.5, 0.6667, 0.1053], ["Si", 0.5, 0.1667, 0.1053], ["Si", 0.6667, 0.5, 0.1053], ["Si", 0.8333, 0.8333, 0.1053], ["Si", 0.6667, 1.0, 0.1053], ["Si", 0.8333, 0.3333, 0.1053], ["Si", 0.0, 0.6667, 0.1053], ["Si", 0.0, 0.1667, 0.1053], ["C", 0.1667, 0.6667, 0.1184], ["C", 0.3333, 0.0, 0.1184], ["C", 0.1667, 0.1667, 0.1184], ["C", 0.3333, 0.5, 0.1184], ["C", 0.5, 0.8333, 0.1184], ["C", 0.5, 0.3333, 0.1184], ["C", 0.6667, 0.6667, 0.1184], ["C", 0.8333, 0.0, 0.1184], ["C", 0.6667, 0.1667, 0.1184], ["C", 0.8333, 0.5, 0.1184], ["C", 0.0, 0.8333, 0.1184], ["C", 0.0, 0.3333, 0.1184], ["Si", 0.1667, 0.6667, 0.1579], ["Si", 0.3333, 0.0, 0.1579], ["Si", 0.1667, 0.1667, 0.1579], ["Si", 0.3333, 0.5, 0.1579], ["Si", 0.5, 0.8333, 0.1579], ["Si", 0.5, 0.3333, 0.1579], ["Si", 0.6667, 0.6667, 0.1579], ["Si", 0.8333, 0.0, 0.1579], ["Si", 0.6667, 0.1667, 0.1579], ["Si", 0.8333, 0.5, 0.1579], ["Si", 0.0, 0.8333, 0.1579], ["Si", 0.0, 0.3333, 0.1579], ["C", 1.0, 0.5, 0.1709], ["C", 0.1667, 0.8333, 0.1709], ["C", 0.0, 0.0, 0.1709], ["C", 0.1667, 0.3333, 0.1709], ["C", 0.3333, 0.6667, 0.1709], ["C", 0.3333, 0.1667, 0.1709], ["C", 0.5, 0.5, 0.1709], ["C", 0.6667, 0.8333, 0.1709], ["C", 0.5, 1.0, 0.1709], ["C", 0.6667, 0.3333, 0.1709], ["C", 0.8333, 0.6667, 0.1709], ["C", 0.8333, 0.1667, 0.1709], ["Si", 1.0, 0.5, 0.2105], ["Si", 0.1667, 0.8333, 0.2105], ["Si", 0.0, 0.0, 0.2105], ["Si", 0.1667, 0.3333, 0.2105], ["Si", 0.3333, 0.6667, 0.2105], ["Si", 0.3333, 0.1667, 0.2105], ["Si", 0.5, 0.5, 0.2105], ["Si", 0.6667, 0.8333, 0.2105], ["Si", 0.5, 1.0, 0.2105], ["Si", 0.6667, 0.3333, 0.2105], ["Si", 0.8333, 0.6667, 0.2105], ["Si", 0.8333, 0.1667, 0.2105], ["C", 0.1667, 0.6667, 0.2237], ["C", 0.3333, 0.0, 0.2237], ["C", 0.1667, 0.1667, 0.2237], ["C", 0.3333, 0.5, 0.2237], ["C", 0.5, 0.8333, 0.2237], ["C", 0.5, 0.3333, 0.2237], ["C", 0.6667, 0.6667, 0.2237], ["C", 0.8333, 0.0, 0.2237], ["C", 0.6667, 0.1667, 0.2237], ["C", 0.8333, 0.5, 0.2237], ["C", 0.0, 0.8333, 0.2237], ["C", 0.0, 0.3333, 0.2237], ["H", 0.1667, 0.6667, 0.2461], ["H", 0.3333, 0.0, 0.2461], ["H", 0.1667, 0.1667, 0.2461], ["H", 0.3333, 0.5, 0.2461], ["H", 0.5, 0.8333, 0.2461], ["H", 0.5, 0.3333, 0.2461], ["H", 0.6667, 0.6667, 0.2461], ["H", 0.8333, 0.0, 0.2461], ["H", 0.6667, 0.1667, 0.2461], ["H", 0.8333, 0.5, 0.2461], ["H", 0.0, 0.8333, 0.2461], ["H", 0.0, 0.3333, 0.2461], ["O", 0.702, 0.5151, 0.7881], ["Ge", 0.964, 0.5427, 0.6758], ["Ge", 0.1659, 0.4105, 0.7705], ["O", 0.9601, 0.8028, 0.7715], ["Ge", 0.9445, 0.4827, 0.7382], ["O", 0.4885, 0.0326, 0.6081], ["O", 0.1751, 0.2739, 0.7527], ["O", 0.2568, 0.9642, 0.7552], ["O", 0.0128, 0.0438, 0.8011], ["O", 0.5432, 0.6448, 0.7931], ["O", 0.1895, 0.3305, 0.6055], ["Ge", 0.1506, 0.3731, 0.6737], ["O", 0.3463, 0.1666, 0.9662], ["O", 0.075, 0.7406, 0.8852], ["Si", 0.301, 0.7011, 0.6769], ["Ge", 0.8628, 0.3335, 0.8467], ["Ge", 0.084, 0.8292, 0.7454], ["O", 0.4419, 0.7517, 0.6562], ["O", 0.6006, 0.8138, 0.7427], ["Si", 0.6551, 0.6071, 0.8085], ["O", 0.2442, 0.1487, 0.7147], ["O", 0.6714, 0.8286, 0.9674], ["O", 0.5991, 0.601, 0.6469], ["O", 0.7683, 0.9452, 0.8772], ["O", 0.8204, 0.4475, 0.6489], ["Ge", 0.6596, 0.4884, 0.6277], ["O", 0.1429, 0.6779, 0.6656], ["O", 0.3401, 0.659, 0.9643], ["O", 0.2071, 0.581, 0.9125], ["O", 0.5604, 0.5349, 0.7393], ["O", 0.575, 0.5013, 0.8349], ["Si", 0.6388, 0.8657, 0.9002], ["O", 0.3673, 0.8391, 0.6981], ["Ge", 0.1091, 0.9297, 0.6314], ["O", 0.61, 0.6923, 0.9145], ["O", 0.7946, 0.7573, 0.8186], ["O", 0.0509, 0.1474, 0.8537], ["O", 0.7595, 0.4202, 0.7394], ["O", 0.1524, 0.8279, 0.608], ["O", 0.6816, 0.9744, 0.9253], ["Ge", 0.0369, 0.004, 0.9295], ["O", 0.6916, 0.3172, 0.8518], ["Si", 0.918, 0.7971, 0.6887], ["Ge", 0.6722, 0.6833, 0.9515], ["Ge", 0.6398, 0.099, 0.9408], ["O", 0.9616, 0.4359, 0.7037], ["O", 0.7964, 0.1595, 0.9664], ["O", 0.7556, 0.2633, 0.9222], ["O", 0.2595, 0.5423, 0.6897], ["Ge", 0.8936, 0.3616, 0.6265], ["O", 0.8209, 0.6755, 0.9662], ["O", 0.8699, 0.2178, 0.8211], ["O", 0.0283, 0.0026, 0.6086], ["Ge", 0.5193, 0.6963, 0.6304], ["O", 0.4662, 0.2602, 0.7618], ["O", 0.6582, 0.8291, 0.6091], ["O", 0.6805, 0.3499, 0.6054], ["Ge", 0.452, 0.1195, 0.6366], ["O", 0.7792, 0.8168, 0.695], ["O", 0.3442, 0.4275, 0.9251], ["O", 0.4983, 0.1273, 0.7166], ["O", 0.1573, 0.359, 0.9645], ["Ge", 0.3338, 0.3228, 0.6239], ["O", 0.481, 0.8179, 0.8884], ["Ge", 0.9695, 0.8628, 0.8059], ["Ge", 0.4624, 0.5038, 0.8979], ["O", 0.9815, 0.4946, 0.9641], ["O", 0.0773, 0.6652, 0.7406], ["O", 0.0115, 0.1342, 0.9123], ["O", 0.5376, 0.3999, 0.8893], ["O", 0.3662, 0.6454, 0.607], ["O", 0.8704, 0.6274, 0.6887], ["O", 0.837, 0.1969, 0.6089], ["Ge", 0.2544, 0.5075, 0.9419], ["O", 0.0496, 0.2269, 0.6951], ["O", 0.9656, 0.5184, 0.838], ["O", 0.3145, 0.5753, 0.7589], ["O", 0.9987, 0.3969, 0.7623], ["O", 0.5032, 0.0091, 0.9686], ["O", 0.5251, 0.5258, 0.966], ["Ge", 0.3279, 0.0235, 0.9441], ["O", 0.3821, 0.547, 0.8711], ["O", 0.1595, 0.3579, 0.8057], ["O", 0.249, 0.7025, 0.8525], ["O", 0.9821, 0.8598, 0.6578], ["Ge", 0.5027, 0.6405, 0.7576], ["O", 0.2004, 0.8633, 0.9642], ["Ge", 0.6215, 0.4293, 0.7568], ["O", 0.2726, 0.0316, 0.6499], ["Ge", 0.0895, 0.1588, 0.7248], ["O", 0.802, 0.6374, 0.6076], ["O", 0.4735, 0.0656, 0.9219], ["O", 0.0052, 0.5058, 0.6049], ["Ge", 0.3146, 0.6611, 0.8821], ["O", 0.0857, 0.8261, 0.8267], ["Ge", 0.746, 0.9181, 0.7198], ["Ge", 0.82, 0.412, 0.9439], ["O", 0.6714, 0.3483, 0.9671], ["O", 0.91, 0.2768, 0.8774], ["O", 0.9133, 0.0308, 0.7366], ["Ge", 0.6599, 0.4573, 0.8609], ["O", 0.0017, 0.0098, 0.9647], ["O", 0.1999, 0.0201, 0.9197], ["O", 0.2784, 0.343, 0.6567], ["O", 0.8211, 0.5388, 0.9207], ["Ge", 0.9076, 0.6911, 0.9], ["Ge", 0.5229, 0.0127, 0.6945], ["Ge", 0.0236, 0.1912, 0.8196], ["O", 0.6876, 0.0222, 0.7019], ["Ge", 0.9274, 0.1217, 0.8805], ["O", 0.4983, 0.313, 0.6423], ["Ge", 0.3632, 0.1272, 0.7369], ["Ge", 0.0812, 0.696, 0.8497], ["O", 0.5585, 0.095, 0.6613], ["O", 0.0366, 0.8756, 0.7134], ["O", 0.8002, 0.6323, 0.8697], ["O", 0.4887, 0.4711, 0.6039], ["O", 0.3283, 0.1731, 0.6044], ["O", 0.8966, 0.8304, 0.9175], ["O", 0.0173, 0.3865, 0.6538]]}, "structure_after_r2scan": {"lattice_angstrom": [[9.228, 5.328, 0.0], [-9.228, 5.328, 0.0], [0.0, 0.0, 47.838]], "sites_fractional": [["Si", 0.0023, 0.5001, 0.5714], ["Si", 0.162, 0.8282, 0.5736], ["Si", 0.0035, 0.9966, 0.5746], ["Si", 0.1686, 0.3303, 0.5718], ["Si", 0.3401, 0.6623, 0.574], ["Si", 0.3303, 0.1636, 0.57], ["Si", 0.496, 0.4933, 0.5695], ["Si", 0.6644, 0.8316, 0.5748], ["Si", 0.4959, 0.0044, 0.5744], ["Si", 0.67, 0.3335, 0.571], ["Si", 0.826, 0.6575, 0.5737], ["Si", 0.8333, 0.1688, 0.5741], ["C", 0.1719, 0.6664, 0.561], ["C", 0.3286, 0.9957, 0.5596], ["C", 0.1637, 0.1625, 0.5586], ["C", 0.3323, 0.4968, 0.5582], ["C", 0.5005, 0.8365, 0.5614], ["C", 0.5009, 0.3293, 0.5582], ["C", 0.6635, 0.6649, 0.56], ["C", 0.8345, 0.9994, 0.5628], ["C", 0.6661, 0.1645, 0.56], ["C", 0.8349, 0.4995, 0.5585], ["C", 0.9947, 0.827, 0.5607], ["C", 0.0008, 0.3312, 0.5598], ["Si", 0.1683, 0.667, 0.5207], ["Si", 0.3323, 0.9986, 0.5202], ["Si", 0.1654, 0.1654, 0.5198], ["Si", 0.3329, 0.4997, 0.5196], ["Si", 0.5, 0.8343, 0.5211], ["Si", 0.5004, 0.3325, 0.5193], ["Si", 0.6663, 0.6669, 0.5204], ["Si", 0.8336, 1.0, 0.5214], ["Si", 0.6665, 0.1659, 0.5204], ["Si", 0.8338, 0.5003, 0.5197], ["Si", 0.9987, 0.832, 0.5208], ["Si", 1.0, 0.3325, 0.5203], ["C", 0.1667, 0.5, 0.5072], ["C", 0.3333, 0.8333, 0.5072], ["C", 0.1667, 1.0, 0.5072], ["C", 0.3333, 0.3333, 0.5072], ["C", 0.5, 0.6667, 0.5072], ["C", 0.5, 0.1667, 0.5072], ["C", 0.6667, 0.5, 0.5072], ["C", 0.8333, 0.8333, 0.5072], ["C", 0.6667, 1.0, 0.5072], ["C", 0.8333, 0.3333, 0.5072], ["C", 0.0, 0.6667, 0.5072], ["C", 0.0, 0.1667, 0.5072], ["Si", 0.1667, 0.5, 0.4676], ["Si", 0.3333, 0.8333, 0.4676], ["Si", 0.1667, 1.0, 0.4676], ["Si", 0.3333, 0.3333, 0.4676], ["Si", 0.5, 0.6667, 0.4676], ["Si", 0.5, 0.1667, 0.4676], ["Si", 0.6667, 0.5, 0.4676], ["Si", 0.8333, 0.8333, 0.4676], ["Si", 0.6667, 1.0, 0.4676], ["Si", 0.8333, 0.3333, 0.4676], ["Si", 0.0, 0.6667, 0.4676], ["Si", 0.0, 0.1667, 0.4676], ["C", 0.1667, 0.6667, 0.4544], ["C", 0.3333, 0.0, 0.4544], ["C", 0.1667, 0.1667, 0.4544], ["C", 0.3333, 0.5, 0.4544], ["C", 0.5, 0.8333, 0.4544], ["C", 0.5, 0.3333, 0.4544], ["C", 0.6667, 0.6667, 0.4544], ["C", 0.8333, 0.0, 0.4544], ["C", 0.6667, 0.1667, 0.4544], ["C", 0.8333, 0.5, 0.4544], ["C", 0.0, 0.8333, 0.4544], ["C", 0.0, 0.3333, 0.4544], ["Si", 0.1667, 0.6667, 0.4149], ["Si", 0.3333, 0.0, 0.4149], ["Si", 0.1667, 0.1667, 0.4149], ["Si", 0.3333, 0.5, 0.4149], ["Si", 0.5, 0.8333, 0.4149], ["Si", 0.5, 0.3333, 0.4149], ["Si", 0.6667, 0.6667, 0.4149], ["Si", 0.8333, 0.0, 0.4149], ["Si", 0.6667, 0.1667, 0.4149], ["Si", 0.8333, 0.5, 0.4149], ["Si", 0.0, 0.8333, 0.4149], ["Si", 0.0, 0.3333, 0.4149], ["C", 1.0, 0.5, 0.4019], ["C", 0.1667, 0.8333, 0.4019], ["C", 0.0, 0.0, 0.4019], ["C", 0.1667, 0.3333, 0.4019], ["C", 0.3333, 0.6667, 0.4019], ["C", 0.3333, 0.1667, 0.4019], ["C", 0.5, 0.5, 0.4019], ["C", 0.6667, 0.8333, 0.4019], ["C", 0.5, 1.0, 0.4019], ["C", 0.6667, 0.3333, 0.4019], ["C", 0.8333, 0.6667, 0.4019], ["C", 0.8333, 0.1667, 0.4019], ["Si", 1.0, 0.5, 0.3623], ["Si", 0.1667, 0.8333, 0.3623], ["Si", 0.0, 0.0, 0.3623], ["Si", 0.1667, 0.3333, 0.3623], ["Si", 0.3333, 0.6667, 0.3623], ["Si", 0.3333, 0.1667, 0.3623], ["Si", 0.5, 0.5, 0.3623], ["Si", 0.6667, 0.8333, 0.3623], ["Si", 0.5, 1.0, 0.3623], ["Si", 0.6667, 0.3333, 0.3623], ["Si", 0.8333, 0.6667, 0.3623], ["Si", 0.8333, 0.1667, 0.3623], ["C", 0.1667, 0.6667, 0.3491], ["C", 0.3333, 0.0, 0.3491], ["C", 0.1667, 0.1667, 0.3491], ["C", 0.3333, 0.5, 0.3491], ["C", 0.5, 0.8333, 0.3491], ["C", 0.5, 0.3333, 0.3491], ["C", 0.6667, 0.6667, 0.3491], ["C", 0.8333, 0.0, 0.3491], ["C", 0.6667, 0.1667, 0.3491], ["C", 0.8333, 0.5, 0.3491], ["C", 0.0, 0.8333, 0.3491], ["C", 0.0, 0.3333, 0.3491], ["H", 0.1667, 0.6667, 0.3268], ["H", 0.3333, 0.0, 0.3268], ["H", 0.1667, 0.1667, 0.3268], ["H", 0.3333, 0.5, 0.3268], ["H", 0.5, 0.8333, 0.3268], ["H", 0.5, 0.3333, 0.3268], ["H", 0.6667, 0.6667, 0.3268], ["H", 0.8333, 0.0, 0.3268], ["H", 0.6667, 0.1667, 0.3268], ["H", 0.8333, 0.5, 0.3268], ["H", 0.0, 0.8333, 0.3268], ["H", 0.0, 0.3333, 0.3268], ["Si", 0.9962, 0.4992, 0.9992], ["Si", 0.1744, 0.8396, 0.9985], ["Si", 0.0012, 0.0029, 0.9988], ["Si", 0.1639, 0.3375, 0.9991], ["Si", 0.3346, 0.6661, 0.999], ["Si", 0.3361, 0.1682, 0.0001], ["Si", 0.5032, 0.5034, 0.0008], ["Si", 0.668, 0.8354, 0.0018], ["Si", 0.502, 0.0036, 0.0025], ["Si", 0.667, 0.3367, 0.0012], ["Si", 0.8332, 0.6703, 0.0008], ["Si", 0.8254, 0.1648, 0.9997], ["C", 0.1668, 0.6672, 0.0112], ["C", 0.3343, 0.0021, 0.0142], ["C", 0.1674, 0.1704, 0.0116], ["C", 0.3337, 0.5005, 0.0127], ["C", 0.4993, 0.8332, 0.0132], ["C", 0.5001, 0.3359, 0.0132], ["C", 0.6677, 0.6689, 0.0146], ["C", 0.8351, 0.0024, 0.0129], ["C", 0.666, 0.1704, 0.0147], ["C", 0.8345, 0.504, 0.0133], ["C", 0.0037, 0.8364, 0.0117], ["C", 0.9963, 0.3329, 0.0124], ["Si", 0.1665, 0.6667, 0.0518], ["Si", 0.3331, 0.0002, 0.0529], ["Si", 0.1665, 0.1674, 0.0519], ["Si", 0.3332, 0.4998, 0.0524], ["Si", 0.4993, 0.8325, 0.0527], ["Si", 0.4998, 0.3335, 0.0527], ["Si", 0.6669, 0.6668, 0.0533], ["Si", 0.8341, 0.0007, 0.0524], ["Si", 0.6667, 0.1676, 0.0532], ["Si", 0.8338, 0.5007, 0.0527], ["Si", 0.001, 0.834, 0.052], ["Si", 0.999, 0.3329, 0.0521], ["C", 0.1667, 0.5, 0.0657], ["C", 0.3333, 0.8333, 0.0657], ["C", 0.1667, 1.0, 0.0657], ["C", 0.3333, 0.3333, 0.0657], ["C", 0.5, 0.6667, 0.0657], ["C", 0.5, 0.1667, 0.0657], ["C", 0.6667, 0.5, 0.0657], ["C", 0.8333, 0.8333, 0.0657], ["C", 0.6667, 1.0, 0.0657], ["C", 0.8333, 0.3333, 0.0657], ["C", 0.0, 0.6667, 0.0657], ["C", 0.0, 0.1667, 0.0657], ["Si", 0.1667, 0.5, 0.1053], ["Si", 0.3333, 0.8333, 0.1053], ["Si", 0.1667, 1.0, 0.1053], ["Si", 0.3333, 0.3333, 0.1053], ["Si", 0.5, 0.6667, 0.1053], ["Si", 0.5, 0.1667, 0.1053], ["Si", 0.6667, 0.5, 0.1053], ["Si", 0.8333, 0.8333, 0.1053], ["Si", 0.6667, 1.0, 0.1053], ["Si", 0.8333, 0.3333, 0.1053], ["Si", 0.0, 0.6667, 0.1053], ["Si", 0.0, 0.1667, 0.1053], ["C", 0.1667, 0.6667, 0.1184], ["C", 0.3333, 0.0, 0.1184], ["C", 0.1667, 0.1667, 0.1184], ["C", 0.3333, 0.5, 0.1184], ["C", 0.5, 0.8333, 0.1184], ["C", 0.5, 0.3333, 0.1184], ["C", 0.6667, 0.6667, 0.1184], ["C", 0.8333, 0.0, 0.1184], ["C", 0.6667, 0.1667, 0.1184], ["C", 0.8333, 0.5, 0.1184], ["C", 0.0, 0.8333, 0.1184], ["C", 0.0, 0.3333, 0.1184], ["Si", 0.1667, 0.6667, 0.1579], ["Si", 0.3333, 0.0, 0.1579], ["Si", 0.1667, 0.1667, 0.1579], ["Si", 0.3333, 0.5, 0.1579], ["Si", 0.5, 0.8333, 0.1579], ["Si", 0.5, 0.3333, 0.1579], ["Si", 0.6667, 0.6667, 0.1579], ["Si", 0.8333, 0.0, 0.1579], ["Si", 0.6667, 0.1667, 0.1579], ["Si", 0.8333, 0.5, 0.1579], ["Si", 0.0, 0.8333, 0.1579], ["Si", 0.0, 0.3333, 0.1579], ["C", 1.0, 0.5, 0.1709], ["C", 0.1667, 0.8333, 0.1709], ["C", 0.0, 0.0, 0.1709], ["C", 0.1667, 0.3333, 0.1709], ["C", 0.3333, 0.6667, 0.1709], ["C", 0.3333, 0.1667, 0.1709], ["C", 0.5, 0.5, 0.1709], ["C", 0.6667, 0.8333, 0.1709], ["C", 0.5, 1.0, 0.1709], ["C", 0.6667, 0.3333, 0.1709], ["C", 0.8333, 0.6667, 0.1709], ["C", 0.8333, 0.1667, 0.1709], ["Si", 1.0, 0.5, 0.2105], ["Si", 0.1667, 0.8333, 0.2105], ["Si", 0.0, 0.0, 0.2105], ["Si", 0.1667, 0.3333, 0.2105], ["Si", 0.3333, 0.6667, 0.2105], ["Si", 0.3333, 0.1667, 0.2105], ["Si", 0.5, 0.5, 0.2105], ["Si", 0.6667, 0.8333, 0.2105], ["Si", 0.5, 1.0, 0.2105], ["Si", 0.6667, 0.3333, 0.2105], ["Si", 0.8333, 0.6667, 0.2105], ["Si", 0.8333, 0.1667, 0.2105], ["C", 0.1667, 0.6667, 0.2237], ["C", 0.3333, 0.0, 0.2237], ["C", 0.1667, 0.1667, 0.2237], ["C", 0.3333, 0.5, 0.2237], ["C", 0.5, 0.8333, 0.2237], ["C", 0.5, 0.3333, 0.2237], ["C", 0.6667, 0.6667, 0.2237], ["C", 0.8333, 0.0, 0.2237], ["C", 0.6667, 0.1667, 0.2237], ["C", 0.8333, 0.5, 0.2237], ["C", 0.0, 0.8333, 0.2237], ["C", 0.0, 0.3333, 0.2237], ["H", 0.1667, 0.6667, 0.2461], ["H", 0.3333, 0.0, 0.2461], ["H", 0.1667, 0.1667, 0.2461], ["H", 0.3333, 0.5, 0.2461], ["H", 0.5, 0.8333, 0.2461], ["H", 0.5, 0.3333, 0.2461], ["H", 0.6667, 0.6667, 0.2461], ["H", 0.8333, 0.0, 0.2461], ["H", 0.6667, 0.1667, 0.2461], ["H", 0.8333, 0.5, 0.2461], ["H", 0.0, 0.8333, 0.2461], ["H", 0.0, 0.3333, 0.2461], ["O", 0.6924, 0.4952, 0.7888], ["Ge", 0.9613, 0.5269, 0.6754], ["Ge", 0.1588, 0.394, 0.7703], ["O", 0.95, 0.7859, 0.7709], ["Ge", 0.9393, 0.4695, 0.7382], ["O", 0.4869, 0.0288, 0.6082], ["O", 0.1638, 0.257, 0.752], ["O", 0.2463, 0.9513, 0.7558], ["O", 0.0007, 0.0254, 0.8007], ["O", 0.5358, 0.6266, 0.7932], ["O", 0.1882, 0.328, 0.6056], ["Ge", 0.1391, 0.3579, 0.6723], ["O", 0.3462, 0.1639, 0.9662], ["O", 0.0762, 0.7347, 0.8842], ["Si", 0.296, 0.6861, 0.6763], ["Ge", 0.8586, 0.3213, 0.8468], ["Ge", 0.0764, 0.8147, 0.745], ["O", 0.4412, 0.7382, 0.6569], ["O", 0.5983, 0.7977, 0.743], ["Si", 0.6475, 0.5896, 0.8089], ["O", 0.2408, 0.1371, 0.7145], ["O", 0.6679, 0.8254, 0.9675], ["O", 0.6011, 0.5953, 0.6473], ["O", 0.7625, 0.9339, 0.8773], ["O", 0.8116, 0.4415, 0.6491], ["Ge", 0.6617, 0.4832, 0.6285], ["O", 0.1391, 0.6646, 0.665], ["O", 0.338, 0.6555, 0.9644], ["O", 0.2046, 0.5731, 0.9126], ["O", 0.5549, 0.5182, 0.7396], ["O", 0.5702, 0.488, 0.8358], ["Si", 0.6338, 0.8581, 0.9005], ["O", 0.3588, 0.8218, 0.698], ["Ge", 0.1037, 0.9213, 0.631], ["O", 0.6087, 0.6878, 0.9151], ["O", 0.7882, 0.74, 0.8184], ["O", 0.0409, 0.1279, 0.8533], ["O", 0.7541, 0.4047, 0.7399], ["O", 0.1499, 0.8222, 0.6078], ["O", 0.6788, 0.9699, 0.925], ["Ge", 0.0372, 0.9982, 0.9297], ["O", 0.6892, 0.3077, 0.8527], ["Si", 0.9149, 0.7829, 0.6884], ["Ge", 0.6685, 0.6794, 0.9521], ["Ge", 0.6397, 0.0955, 0.9409], ["O", 0.957, 0.4217, 0.704], ["O", 0.7945, 0.1552, 0.9666], ["O", 0.7569, 0.2598, 0.9224], ["O", 0.2508, 0.5255, 0.6887], ["Ge", 0.8781, 0.3538, 0.6252], ["O", 0.8184, 0.6731, 0.966], ["O", 0.8631, 0.204, 0.8211], ["O", 0.0243, 0.9966, 0.6088], ["Ge", 0.5194, 0.6884, 0.6301], ["O", 0.4594, 0.2439, 0.7619], ["O", 0.6579, 0.8236, 0.6092], ["O", 0.685, 0.3449, 0.6056], ["Ge", 0.4455, 0.1116, 0.6365], ["O", 0.7744, 0.7991, 0.695], ["O", 0.3418, 0.422, 0.9257], ["O", 0.4918, 0.1058, 0.7179], ["O", 0.1547, 0.3548, 0.9648], ["Ge", 0.3315, 0.3176, 0.6235], ["O", 0.4756, 0.8091, 0.8888], ["Ge", 0.9618, 0.8459, 0.8054], ["Ge", 0.4615, 0.497, 0.8988], ["O", 0.9824, 0.4927, 0.9644], ["O", 0.0724, 0.6519, 0.7409], ["O", 0.009, 0.1258, 0.9122], ["O", 0.5416, 0.3966, 0.8909], ["O", 0.3656, 0.6441, 0.6073], ["O", 0.8734, 0.6155, 0.6897], ["O", 0.8338, 0.1898, 0.6087], ["Ge", 0.252, 0.503, 0.9424], ["O", 0.0416, 0.2098, 0.6937], ["O", 0.9621, 0.5057, 0.8378], ["O", 0.3093, 0.5578, 0.759], ["O", 0.9939, 0.3864, 0.7629], ["O", 0.502, 0.0071, 0.9686], ["O", 0.522, 0.5224, 0.9663], ["Ge", 0.329, 0.0204, 0.9447], ["O", 0.3829, 0.5388, 0.8714], ["O", 0.1522, 0.3381, 0.8053], ["O", 0.2447, 0.686, 0.8519], ["O", 0.977, 0.8456, 0.6575], ["Ge", 0.4976, 0.6244, 0.7576], ["O", 0.2007, 0.8606, 0.9644], ["Ge", 0.6152, 0.4125, 0.7571], ["O", 0.2662, 0.0232, 0.6498], ["Ge", 0.0829, 0.1438, 0.7236], ["O", 0.8002, 0.6312, 0.6076], ["O", 0.4738, 0.0634, 0.922], ["O", 0.0019, 0.4999, 0.6053], ["Ge", 0.3118, 0.6507, 0.882], ["O", 0.081, 0.8106, 0.8254], ["Ge", 0.7393, 0.9014, 0.7191], ["Ge", 0.8216, 0.4081, 0.9442], ["O", 0.6725, 0.3472, 0.9671], ["O", 0.9084, 0.2661, 0.8773], ["O", 0.9062, 0.018, 0.7357], ["Ge", 0.6593, 0.4488, 0.8619], ["O", 0.9993, 0.0053, 0.9647], ["O", 0.2003, 0.0154, 0.92], ["O", 0.2677, 0.3253, 0.6563], ["O", 0.8285, 0.5358, 0.9206], ["Ge", 0.9108, 0.6867, 0.8998], ["Ge", 0.5137, 0.9954, 0.6941], ["Ge", 0.0139, 0.1733, 0.8194], ["O", 0.6773, 0.0011, 0.7009], ["Ge", 0.9221, 0.1089, 0.8807], ["O", 0.4967, 0.3062, 0.6419], ["Ge", 0.3563, 0.1114, 0.737], ["Ge", 0.0787, 0.6836, 0.8491], ["O", 0.5476, 0.0831, 0.6617], ["O", 0.033, 0.8654, 0.7132], ["O", 0.8018, 0.6236, 0.8697], ["O", 0.487, 0.4683, 0.6044], ["O", 0.3257, 0.1675, 0.6045], ["O", 0.8991, 0.8258, 0.9168], ["O", 0.0012, 0.3749, 0.6539]]}, "definitions": "The barrier for holes is the channel's valence edge less the insulator's, and that for electrons is the insulator's conduction edge less the channel's. By our own rule, the glass's valence edge passes over one filled level for every 20 anions, which in oxides usually puts it 0.2 to 0.7 eV under the highest, and with nitrogen can put it further. Its conduction edge passes over up to as many empty levels that are spread over fewer than ten atoms.", "run_times": ["r²SCAN and HSE06 on the channel's crystal (8 atoms): 8 s on 16 vCPUs (Intel Xeon).", "melt, quench and vibrations of the glass with PET-MAD, 6 runs (114 atoms): 1,705 to 5,040 s each on 4 vCPUs (AMD EPYC, Intel Xeon).", "r²SCAN relaxation of the glass in the DFT code, 6 runs (114 atoms): 172 to 354 s each on 16 vCPUs (AMD EPYC, Intel Xeon).", "levels of the glass in the DFT code, once with HSE06 and twice with dielectric-dependent PBE0, 6 runs (114 atoms): 438 to 730 s each on 16 vCPUs (AMD EPYC, Intel Xeon).", "melt and quench of the insulator on the channel with PET-MAD, 10 runs (288 atoms): 1,258 to 2,135 s each on 16 vCPUs (AMD EPYC).", "r²SCAN relaxation of the stack in the DFT code, 10 runs (384 atoms): 231 to 1,020 s each on 16 vCPUs (Intel Xeon)."]}